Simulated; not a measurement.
{"material": "amorphous Zr₄₃Si₂₉Y₂₈ oxide", "nominal_atomic_percent": {"O": 65.03, "Si": 10.14, "Y": 9.79, "Zr": 15.03}, "how_its_cells_were_made": "The learned potential PET-MAD-S 1.6 cooled 6 melts of about 101 atoms (starting temperature 3900 to 4400 K) at 86 to 98 K/ps, with its pressure corrected to DFT's, to 45% of their starting temperature, and then to 300 K in a few ps. VASP, in r²SCAN+rVV10 without spin, then relaxed each glass's atoms and volume at 0 K. Springs kept the hot anions from pairing. So fast a quench leaves more disorder than a real glass has, and the composition may really crystallise or unmix.", "cell": "Number 6 of 6. One cell's values scatter about the glass's.", "atoms_in_the_cell": {"O": 67, "Si": 10, "Y": 10, "Zr": 16}, "structure": {"method": "A learned potential's quench, last relaxed in r²SCAN+rVV10 by our DFT code.", "cubic_cell_side_angstrom": 11.067, "positions_angstrom": {"O": [[0.97, 2.4, 7.13], [9.06, 8.13, 4.72], [7.74, 3.35, 4.12], [8.58, 1.91, 1.49], [2.61, 7.73, 2.45], [2.79, 1.67, 2.52], [7.86, 5.92, 4.55], [5.19, 6.71, 4.53], [5.31, 10.35, 9.51], [8.44, 10.7, 6.74], [5.15, 6.31, 1.61], [8.76, 9.19, 9.38], [2.32, 0.51, 4.87], [6.33, 9.58, 4.49], [1.23, 1.56, 9.63], [2.59, 6.39, 10.49], [10.26, 1.21, 3.87], [4.37, 5.74, 8.01], [9.87, 4.89, 3.01], [7.99, 2.44, 6.61], [2.61, 5.63, 5.04], [4.46, 10.84, 3.31], [8.18, 7.59, 6.93], [0.72, 9.03, 4.39], [4.26, 3.53, 5.43], [7.58, 5.24, 1.69], [3.28, 9.0, 10.37], [9.32, 1.2, 8.6], [4.95, 3.5, 10.6], [10.3, 6.09, 5.77], [1.48, 4.94, 2.41], [5.82, 1.05, 5.22], [5.88, 7.9, 9.69], [1.39, 9.83, 8.64], [3.21, 8.72, 4.69], [2.32, 3.93, 8.64], [5.47, 8.93, 0.85], [2.43, 3.77, 0.37], [10.71, 10.83, 10.73], [6.88, 0.46, 2.78], [8.02, 10.5, 0.62], [8.62, 5.12, 7.81], [0.19, 5.27, 0.34], [8.83, 7.24, 0.6], [0.09, 6.87, 8.89], [10.88, 3.59, 9.24], [8.63, 3.58, 10.46], [6.73, 5.52, 10.23], [5.86, 3.11, 1.97], [9.66, 9.09, 2.36], [3.87, 4.21, 3.02], [6.7, 0.83, 8.13], [10.33, 3.53, 5.07], [0.05, 0.04, 6.17], [2.15, 10.21, 2.59], [6.49, 4.59, 6.42], [0.03, 2.82, 1.41], [2.57, 7.82, 7.28], [3.73, 1.08, 11.03], [0.07, 6.96, 2.92], [10.68, 8.63, 6.76], [6.59, 1.51, 0.08], [1.7, 3.41, 4.46], [0.64, 8.39, 0.1], [7.09, 7.69, 2.78], [5.7, 7.85, 6.81], [4.72, 2.53, 8.13]], "Si": [[5.92, 0.02, 4.02], [7.45, 0.75, 1.28], [2.93, 0.35, 3.38], [8.17, 1.09, 7.47], [9.67, 7.55, 6.18], [4.89, 9.04, 10.4], [2.05, 8.83, 3.52], [1.12, 2.85, 8.65], [3.15, 4.16, 4.46], [0.99, 4.07, 1.12]], "Y": [[9.9, 10.15, 4.37], [1.88, 10.8, 10.68], [6.63, 6.08, 8.11], [10.08, 1.95, 10.59], [4.82, 8.2, 2.84], [6.1, 4.85, 3.37], [10.32, 10.32, 8.28], [9.77, 5.38, 9.68], [1.73, 9.67, 6.3], [7.0, 9.5, 8.18]], "Zr": [[3.6, 4.82, 9.7], [3.97, 2.81, 1.39], [6.97, 3.81, 0.34], [8.57, 4.44, 5.93], [1.7, 7.8, 9.18], [9.02, 6.89, 2.72], [3.93, 6.79, 6.28], [9.58, 9.26, 0.36], [9.36, 2.9, 3.12], [1.24, 6.85, 1.21], [5.19, 1.35, 9.69], [6.66, 7.02, 0.61], [0.61, 1.81, 5.33], [5.75, 2.67, 6.46], [0.42, 5.2, 4.21], [6.95, 7.71, 5.09]]}}, "density": {"method": "The volume that VASP's r²SCAN+rVV10 gave after the learned potential's quench.", "known_error": "It was 4% from the measured density (root mean square) in 45 oxide glasses and dense films.", "g_per_cm3": 4.53}, "thermal_conductivity": {"method": "Calculated by the harmonic theory of Allen and Feldman, in r²SCAN+rVV10 without spin, by our plane-wave PAW DFT code. That relaxed the cell's atoms again at its volume, to 0.003 eV/Å, and found its force constants by perturbation theory, at 500 eV and Γ. They were interpolated to 4×4×4 wavevectors, with the long-ranged forces of the Born charges. A mode's diffusivity sums its couplings to the others by the heat flux, and we gave that sum's delta function a Gaussian's standard deviation of 1.1 meV, which is four spacings of the lower half of the modes. The modes have Bose–Einstein statistics, and the structure is frozen at every temperature. Anharmonicity, the long free paths of sound waves, any electrons' heat and a film's interfaces are left out.", "known_error": "It usually reads low, and it failed its check on films. For about 55 bulk oxide glasses at room temperature, it gave a median 0.8 of the measured value, and 0.65 to 1.1 for eight in ten. About a quarter of those were measured as diffusivities, which we multiplied by our own heat capacities. For 19 oxide and nitride films the median was 0.8 too, but that range was 0.5 to 1.6, and it predicted the changes between one laboratory's films no better than assuming none. In–Zn and In–Ga–Zn oxides read 0.45 to 0.75, and no oxide of Hf or Zr could be checked. Other temperatures are nearly unchecked, and the cold values can be much lower still, as Si₃N₄'s was at 100 K.", "at_300_k_w_per_m_k": 0.862, "along_x_y_and_z_at_300_k_w_per_m_k": [0.865, 0.872, 0.851], "by_temperature_w_per_m_k": {"100 K": 0.443, "150 K": 0.61, "200 K": 0.726, "250 K": 0.806, "300 K": 0.862, "400 K": 0.933, "500 K": 0.973, "600 K": 0.997}}, "dielectric_response": {"method": "Perturbation theory in r²SCAN+rVV10 by our DFT code, on a shifted 2×2×2 mesh, with the ions' part from the harmonic modes at Γ. One soft mode can dominate that part in a cell.", "known_error": "These weren't themselves checked against measurements. In 356 oxide cells both constants were a median 2% above those of a method in VASP, whose static constant erred by about 25% against measured oxides. That one was 1.6 to 1.8 times too high for five of nine films with much La or Zr, and only 0.4 to 0.6 of the four highest measured constants, those of Nb₂O₅, SrTa₂O₆, LaLuO₃ and a bismuth borate.", "electronic_dielectric_constant": 3.72, "static_dielectric_constant": 16.5, "mean_born_charges_e": {"O": -2.25, "Si": 3.52, "Y": 3.84, "Zr": 4.82}}, "run_times": ["r²SCAN+rVV10 relaxation, perturbation theory with a field and Allen–Feldman sums in our DFT code (103 atoms): 536 s on 16 vCPUs (AMD EPYC)."]}